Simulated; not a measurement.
{"formula": "SrNiGe2", "space_group": "Cmcm", "property": "Raman spectrum", "method": {"name": "harmonic modes at Γ, from force constants by perturbation theory in r²SCAN", "program": "The DFT code, with our own scripts for the modes and their symmetries", "known_error": "In our tests on 8 metals, half of 23 measured Raman lines were met within 2.1%, but three were 13 to 15% off."}, "notes": ["Only a few kinds of bond are examined in naming a mode's motion, so it may also stretch others.", "The lines' areas aren't calculated.", "The k-points can move a metal's low modes far: in our tests a denser mesh raised one by half in one metal, and made a large imaginary one real in another."], "caution": "Some of these results are doubtful; see the notes after them.", "values": {"lines_allowed_by_symmetry": 12, "strongest_line_cm-1": null, "strongest_line_percent_of_area": null, "strongest_line_efficiency_1e-9_per_cm_per_sr": null, "total_efficiency_1e-9_per_cm_per_sr": null, "lines": [{"frequency_cm-1": 87, "symmetry": "B1g", "kinetic_energy_and_motion": "Ge 63%, Sr 37%"}, {"frequency_cm-1": 101, "symmetry": "B1g", "kinetic_energy_and_motion": "Ge 54%, Ni 46%"}, {"frequency_cm-1": 111, "symmetry": "B3g", "kinetic_energy_and_motion": "Sr 81%, Ge 17%"}, {"frequency_cm-1": 116, "symmetry": "B3g", "kinetic_energy_and_motion": "Ni 46%, Ge 45%"}, {"frequency_cm-1": 132, "symmetry": "Ag", "kinetic_energy_and_motion": "Sr 97%"}, {"frequency_cm-1": 139, "symmetry": "B1g", "kinetic_energy_and_motion": "Sr 54%, Ge 39%"}, {"frequency_cm-1": 148, "symmetry": "Ag", "kinetic_energy_and_motion": "Ge 94%"}, {"frequency_cm-1": 181, "symmetry": "Ag", "kinetic_energy_and_motion": "Ni 66%, Ge 32%"}, {"frequency_cm-1": 191, "symmetry": "B1g", "kinetic_energy_and_motion": "Ni 47%, Ge 44%; stretches Ni–Ge"}, {"frequency_cm-1": 207, "symmetry": "B3g", "kinetic_energy_and_motion": "Ge 90%"}, {"frequency_cm-1": 242, "symmetry": "Ag", "kinetic_energy_and_motion": "Ge 72%, Ni 28%; stretches Ni–Ge"}, {"frequency_cm-1": 242, "symmetry": "B3g", "kinetic_energy_and_motion": "Ni 51%, Ge 48%; stretches Ni–Ge"}], "optical_modes_by_where_symmetry_allows_them": {"Raman": "4Ag + 4B1g + 4B3g", "infrared": "3B1u + 3B2u + 3B3u"}}, "structure": {"cell": {"a": 4.402, "b": 17.165, "c": 4.179}, "sites": [["Sr", "4c", 0, 0.1077, 0.25], ["Ni", "4c", 0, 0.3178, 0.25], ["Ge", "4c", 0, 0.4565, 0.25], ["Ge", "4c", 0, 0.7493, 0.25]], "relaxed_in": "r²SCAN", "starting_structure": "a calculated one from the Materials Project"}, "ground_state": {"method": "r²SCAN", "program": "dft", "energy_above_hull_meV_per_atom": 0, "magnetic_order": "none"}, "notes_on_the_results": {"notes": ["In r²SCAN the crystal has no gap, so any laser would be in resonance.", "A separate calculation of its harmonic spectrum, by frozen waves, found no imaginary mode at its own wavevectors."]}, "run_times": {"this_property": ["r²SCAN DFPT Γ-point phonons with their ground state (8 atoms, 576 k-points): 15 min on 16 vCPUs (AMD EPYC)."]}}